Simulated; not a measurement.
{"formula": "CaSn3Se4", "space_group": "Pm", "property": "Bader charges", "method": {"name": "r²SCAN+rVV10, with Bader's analysis of the density", "program": "our DFT code", "known_error": "In our tests on over 100 crystals, our DFT code's and VASP's mean charges of an element differed by 0.01 e in the median, and by about 0.3 e at most, in perchlorates, where our DFT code's match a calculation with all the electrons."}, "notes": ["Sites are numbered by element in the order of the structure's list, and are given only where an element's atoms differ by 0.05 e or more.", "A Bader charge is not an oxidation state: in a salt it's usually smaller, and in an alloy it also counts how the atoms share the space.", "Our own script averages the atoms' charges, and gives any maximum of the density on a bond between two like atoms of a non-metal or metalloid to those atoms.", "The values leave out spin–orbit coupling."], "caution": "The crystal's structure or ground state is in some doubt; see the notes after the results.", "structure": {"cell": {"a": 4.314, "b": 4.197, "c": 11.948, "beta": 96.36}, "sites": [["Ca", "1a", 0, 0, 0], ["Sn", "1a", 0.1027, 0, 0.5094], ["Sn", "1b", 0.4648, 0.5, 0.7503], ["Sn", "1b", 0.5771, 0.5, 0.2527], ["Se", "1a", 0.1198, 0, 0.2547], ["Se", "1a", 0.8923, 0, 0.7557], ["Se", "1b", 0.4962, 0.5, 0.9849], ["Se", "1b", 0.6787, 0.5, 0.4835]], "relaxed_in": "r²SCAN+rVV10", "starting_structure": "a calculated one from the Open Quantum Materials Database"}, "values": {"mean_charges_e": {"Ca": 1.51, "Sn": 0.9, "Se": -1.05}, "charges_of_unlike_sites_e": {"Sn1": 0.92, "Sn2": 0.87, "Sn3": 0.89, "Se1": -1.02, "Se2": -1.01, "Se3": -1.28, "Se4": -0.89}, "mean_basin_volumes_Å3": {"Ca": 14.4, "Sn": 23.9, "Se": 32.2}}, "ground_state": {"method": "r²SCAN+rVV10", "program": "our DFT code", "energy_above_hull_meV_per_atom": 43, "magnetic_order": "none"}, "notes_on_the_results": {"notes": ["The remaining notes are on the crystal's structure and ground state.", "In r²SCAN+rVV10, a gap as narrow as this crystal's is often half the real one, or less."]}, "run_times": {"this_property": ["Our DFT code, r²SCAN+rVV10 single point with Bader charges (8 atoms, 168 k-points): 46 s on 4 vCPUs (AMD EPYC)."]}}